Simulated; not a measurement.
{"formula": "NaCeSn", "space_group": "P6_3/mmc", "property": "relaxed structure and formation energy", "method": {"name": "r²SCAN", "program": "dft", "known_error": "On alloys and other crystals with few anions or none in our tests, it missed measured formation enthalpies by 0.05 eV per atom and volumes by 1.5% on average."}, "notes": ["A learned potential took the relaxation's first steps, and DFT finished it. No distortion of lower symmetry was looked for, except any that an order of spins or orbitals brings, so the crystal may be unstable against one.", "The values with spin–orbit coupling rest on a further run, with no atom moved and the spins started along c. All the others leave it out.", "The hull is built from a list of measured and predicted phases of these elements, in the same method. Most of those were relaxed by a learned potential and then loosely by DFT, which in a few left the potential's cell as it was.", "The states at the Fermi level are averaged over about 0.1 eV.", "The formation energy is relative to bcc Na, fcc Ce and grey Sn.", "r²SCAN leaves the 4f electron of trivalent Ce at the Fermi level, which can make an insulator a metal. A partly filled 4f shell has several states in r²SCAN, and a calculation can end in one that is up to 0.1 eV per atom above the lowest. r²SCAN puts grey tin, the reference for Sn, about 0.1 eV per atom too far below white tin, the metal (against the real difference in Mehl et al., arXiv:2010.07168). So a metal's formation energy can be about 0.1 eV too high for each Sn atom, as our fit to measured intermetallics also finds, with a wide scatter. That changes its energy above the hull only where elemental Sn is a competing phase.", "r²SCAN can give a metal moments that are too large, or that the real one lacks, and can choose the wrong order.", "The moment on Ce is the spin alone, without the orbital moment, which opposes the spin and is usually larger."], "caution": "Some of these results are doubtful; see the notes after them.", "values": {"formation_energy_eV_per_atom": -0.583, "energy_above_hull_meV_per_atom": 0, "cohesive_energy_eV_per_atom": 3.35, "band_gap_eV": 0.0, "states_at_fermi_level_per_eV_per_atom": 0.13, "unenhanced_sommerfeld_coefficient_mJ_per_K2_per_mol_of_atoms": 0.31, "density_g_per_cm3": 5.26, "volume_Å3_per_atom": 29.68, "magnetic_order": "antiferromagnetic", "kind_of_order_is_decided_in_this_method": false, "net_moment_μB_per_formula_unit": 0.0, "formation_energy_with_spin_orbit_eV_per_atom": -0.583, "band_gap_with_spin_orbit_eV": 0.0, "states_at_fermi_level_with_spin_orbit_per_eV_per_atom": 0.14, "dimensions_of_bonding": 3, "is_polar": false, "nearest_neighbours_Å": {"Ce–Sn": 3.21, "Na–Na": 3.32}, "neighbours": {"Na": "2 Na at 3.32 Å, 6 Ce at 3.62 Å and 6 Sn at 3.62 Å", "Ce": "5 Sn (3 at 3.21 and 2 at 3.32 Å) and 6 Na at 3.62 Å", "Sn": "5 Ce (3 at 3.21 and 2 at 3.32 Å) and 6 Na at 3.62 Å"}, "lowest_mixture_of_other_formulas": [{"formula": "Ce4Sn3", "space_group": "I-43d", "share_of_atoms": 0.583, "formation_energy_eV_per_atom": -0.813, "structure_is_by_analogy": true}, {"formula": "Na15Sn4", "space_group": "I-43d", "share_of_atoms": 0.396, "formation_energy_eV_per_atom": -0.212, "structure_is_from": "the Materials Project"}, {"formula": "Na", "share_of_atoms": 0.021}], "energy_above_that_mixture_meV_per_atom": -25}, "structure": {"cell": {"a": 5.564, "c": 6.643}, "sites": [["Na", "2a", 0, 0, 0], ["Ce", "2c", "1/3", "2/3", 0.25], ["Sn", "2d", "1/3", "2/3", 0.75]], "relaxed_in": "r²SCAN", "before_relaxation": {"source": "a calculated one from the Open Quantum Materials Database", "space_group": "P6_3/mmc", "cell": {"a": 5.564, "c": 6.654}, "sites": [["Na", "2a", 0, 0, 0], ["Ce", "2c", "1/3", "2/3", 0.25], ["Sn", "2d", "1/3", "2/3", 0.75]]}}, "notes_on_the_results": {"notes": ["Learned potentials relaxed some other structures of this formula and put them higher, and DFT didn't calculate them. The nearest is in space group P6_3mc, and is estimated to lie about 130 meV per atom higher.", "The relaxed crystal is itself among the listed phases, one from OQMD.", "The magnetic order is undecided, since the lowest states are too close to rank with confidence.", "It has no gap, as the valence and conduction bands overlap, by at least 0.55 eV.", "With spin–orbit coupling it has no gap, as the valence and conduction bands overlap by at least 0.53 eV. Without it there is none, as they overlap by at least 0.55 eV. The two overlaps come from different k-points, so a change in them needn't all be the coupling's."]}, "run_times": {"relaxation_and_ground_state": ["The learned potential PET-MAD, first guess at the structure, which DFT may not use (6 atoms): 13 s on 4 vCPUs (AMD EPYC).", "r²SCAN single point, 7 runs: from 15 s (6 atoms, 294 k-points, light settings) to 1.9 min (6 atoms, 648 k-points, spin-polarised) on 4 vCPUs (Intel Xeon), summing to 6.5 min.", "r²SCAN single point, 7 runs (12 atoms, spin-polarised): from 40 s (144 k-points, light settings) to 4.8 min (270 k-points) on 16 vCPUs (Intel Xeon), summing to 12 min.", "r²SCAN relaxation, 3 runs (spin-polarised): from 38 s (6 atoms, 294 k-points, 5 steps) to 15 min (12 atoms, 135 k-points, 4 steps) on 16 vCPUs (Intel Xeon), summing to 26 min.", "r²SCAN relaxation (12 atoms, 270 k-points, spin-polarised, 2 steps): 11 min on 32 vCPUs (Intel Xeon).", "r²SCAN relaxation, with its SCF unconverged, 2 runs (12 atoms, spin-polarised): 7.6 min (135 k-points) and 7.7 min (270 k-points, 1 step) on 16 vCPUs (Intel Xeon).", "r²SCAN single point with band energies, 2 runs (12 atoms, 270 k-points, spin-polarised): 5.0 min (bands at 13 k-points) and 5.3 min (bands at 164 k-points) on 16 vCPUs (Intel Xeon).", "r²SCAN single point with density of states (12 atoms, 72 k-points, 576-point k-mesh for the density of states, spin-polarised): 3.1 min on 16 vCPUs (Intel Xeon).", "r²SCAN+SOC single point with density of states (12 atoms, 72 k-points, 576-point k-mesh for the density of states): 28 min on 16 vCPUs (Intel Xeon).", "r²SCAN+SOC single point with band energies (12 atoms, 72 k-points, bands at 12 k-points): 20 min on 16 vCPUs (Intel Xeon).", "Together these used 37 vCPU-hours."]}}